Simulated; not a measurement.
{"formula": "HfZrIn", "space_group": "I4mm", "property": "plasma frequency and Fermi velocity", "method": {"name": "r²SCAN", "program": "The DFT code and BoltzTraP2 26.3.1", "known_error": "In our tests on 28 metals, its plasma frequencies missed the measured ones by 13% in the median and were mostly too high, most of all in the magnets Fe and FeSn, at 1.7 and 2.6 times the measured."}, "notes": ["BoltzTraP2 interpolated the bands from 264 irreducible k-points. The sums over the Fermi surface are at 300 K, without spin–orbit coupling. The plasma frequency is Drude's, unscreened. All electrons are taken to have one mean free path λ, which isn't calculated. Correlations that make electrons heavier are left out."], "values": {"plasma_frequency_eV": 3.77, "rms_fermi_velocity_1e5_m_per_s": 5.26, "resistivity_times_mean_free_path_1e-16_ohm_m2": 19.1, "lowest_plasma_frequency_eV": 1.56, "highest_plasma_frequency_eV": 4.48, "resistivity_times_mean_free_path_along_best_axis_1e-16_ohm_m2": 13.5, "resistivity_times_mean_free_path_along_worst_axis_1e-16_ohm_m2": 119}, "structure": {"cell": {"a": 3.51, "c": 10.898}, "sites": [["Hf", "2a", 0, 0, 0], ["Zr", "2a", 0, 0, 0.331], ["In", "2a", 0, 0, 0.6631]], "relaxed_in": "r²SCAN", "starting_structure": "a calculated one from the Alexandria database"}, "ground_state": {"method": "r²SCAN", "program": "dft", "energy_above_hull_meV_per_atom": 41, "magnetic_order": "none"}, "notes_on_the_results": {"notes": ["The plasma frequency is 4.48 eV in the ab plane and 1.56 along c, with a root mean square of 3.77. On their own k-mesh, these sums have 0.44 states per eV and atom at the Fermi level.", "The resistivity times λ is 13.5 × 10⁻¹⁶ Ω m² in the ab plane and 119 along c, with a harmonic mean of 19.1."]}, "run_times": {"this_property": ["r²SCAN single point with band energies, 3 runs (3 atoms, 800 k-points): from 10 s (bands at 108 k-points) to 21 s (bands at 320 k-points) on 4 vCPUs (AMD EPYC), summing to 46 s.", "BoltzTraP2, band interpolation and Boltzmann transport, 2 runs (3 atoms, 3 bands): 4 s (108 irreducible k-points) and 5 s (264 irreducible k-points) on 4 vCPUs (AMD EPYC).", "Together these used 3.7 vCPU-minutes."]}}